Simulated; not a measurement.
{"formula": "YMn7O12", "space_group": "Im-3", "property": "surface energy and work function", "of": {"face": "(2 1 1)", "terminations": ["O, with YMn (out of YMn3) at 0.13 Å, O at 0.26 Å, O at 0.53 Å and O at 1.18 Å beneath it as cut", "O, with 2 Mn (out of YMn3) at 0.65 Å and O at 1.05 Å beneath it as cut"]}, "method": {"name": "r²SCAN on a slab", "program": "dft"}, "notes": ["The cut isn't flat, but goes round some atoms.", "The cut breaks 14.9 Mn–O (1.93 to 1.98 Å) and 8.9 Y–O (2.60 Å) bonds per nm², for the two new faces together.", "The slab's two sides differ, so its energy and stress are their means, and any pair of numbers is in the order of the terminations.", "The slab is bare and stoichiometric. A learned potential (PET-OMat) chose its cut and starting positions, from which r²SCAN relaxed it, with its middle held.", "The remaining notes are on the crystal's structure and ground state.", "Without a U, r²SCAN can turn an insulating oxide or halide with moments into a metal.", "r²SCAN can give a metal moments that are too large, or that the real one lacks, and can choose the wrong order.", "r²SCAN's large moments on Mn made several metals' volumes over 5% too large in our tests."], "caution": "Some of these results are doubtful; see the notes after them.", "values": {"mean_surface_energy_J_per_m2": null, "work_function_eV": null}, "structure": {"cell": {"a": 7.403}, "sites": [["Y", "2a", 0, 0, 0], ["Mn", "6b", 0, 0.5, 0.5], ["Mn", "8c", 0.25, 0.25, 0.25], ["O", "24g", 0, 0.1736, 0.3049]], "relaxed_in": "r²SCAN", "starting_structure": "a calculated one from the Open Quantum Materials Database", "slab": {"atoms": 80, "thickness_A": 12.1, "surface_cell": {"a": 6.41, "b": 10.47, "gamma": 90.0}}}, "ground_state": {"method": "r²SCAN", "program": "dft", "energy_above_hull_meV_per_atom": 45, "magnetic_order": "ferromagnetic"}, "notes_on_the_results": {"notes": ["The slab, or the cell that it's set against, may not have kept the crystal's state of spins and orbitals. So its figures are unreliable, and none is given as a value.", "In r²SCAN+U (U = 1.7 eV on Mn) the crystal is a metal. Here it's relaxed and cut without the U, which our slabs keep only for closed shells, or for magnets with a clear gap. The slab's d or f electrons may still have settled in other orbitals than the crystal's, which isn't checked directly.", "The remaining notes are on the crystal's structure and ground state.", "The Mn ions lie on a symmetry axis and, by a rough count from the net moment, may have their d level partly filled, and no run started from a Jahn–Teller distortion that alternates from ion to ion. So r²SCAN could have missed a gap that needs such a distortion, or an order of the orbitals or charges."], "on_the_method": {"known_error": "None applies, since it gives no value."}}, "run_times": {"this_property": ["The learned potential PET-OMat, first guess at the structure, which DFT may not use (20 atoms): 10 s on 4 vCPUs (AMD EPYC).", "The learned potential PET-OMat, screening and relaxations of candidate slabs, 4 runs: from 2.3 min (at most 96 atoms, 1 face) to 3.7 min (at most 148 atoms, 5 faces) on 16 vCPUs (AMD EPYC), summing to 11 min.", "r²SCAN relaxation in a fixed cell, 3 runs (spin-polarised, cell with vacuum): from 95 s (40 atoms, 36 k-points, 5 steps) to 7.4 min (80 atoms, 24 k-points, 7 steps) on 16 vCPUs (AMD EPYC), summing to 12 min.", "r²SCAN single point, 6 runs (spin-polarised): from 94 s (20 atoms, 1,152 k-points) to 8.4 min (80 atoms, 54 k-points, cell with vacuum) on 16 vCPUs (AMD EPYC), summing to 24 min.", "Together these used 13 vCPU-hours.", "These runs were for 3 cuts of its faces together."]}}